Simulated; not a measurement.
{"formula": "InSb3(PO4)6", "space_group": "Pc", "property": "spin–orbit splittings at the band edges", "method": {"name": "r²SCAN with spin–orbit coupling", "program": "dft", "known_error": "In our tests on 11 semiconductors with no atom heavier than tellurium, r²SCAN's split-off energies were typically 5% under the measured ones (in Carrier and Wei, arXiv:cond-mat/0403409), while its gaps are usually too narrow, and its spin splittings have had only one test against measurement (Sakano et al., arXiv:1205.3005)."}, "notes": ["The bands, and so the gap, were made self-consistent with spin–orbit coupling, with no atom moved.", "Coordinates of k are in the reciprocal axes of the conventional cell.", "The remaining notes are on the crystal's structure and ground state.", "The gap in r²SCAN is typically 20 to 30% too narrow, by our tests."], "structure": {"cell": {"a": 8.405, "b": 8.674, "c": 14.408, "beta": 124.67}, "sites": [["In", "2a", 0.0014, 0.2202, 0.002], ["Sb", "2a", 0.2385, 0.2186, 0.7387], ["Sb", "2a", 0.5085, 0.2818, 0.508], ["Sb", "2a", 0.7396, 0.2828, 0.2377], ["P", "2a", 0.1118, 0.1379, 0.4687], ["P", "2a", 0.3479, 0.3694, 0.9783], ["P", "2a", 0.4131, 0.1315, 0.2694], ["P", "2a", 0.6177, 0.3751, 0.7652], ["P", "2a", 0.8308, 0.0051, 0.6206], ["P", "2a", 0.9124, 0.4976, 0.6313], ["O", "2a", 0.0657, 0.0287, 0.9407], ["O", "2a", 0.1119, 0.4203, 0.6843], ["O", "2a", 0.2003, 0.1729, 0.5938], ["O", "2a", 0.2102, 0.3775, 0.0125], ["O", "2a", 0.2166, 0.1871, 0.1781], ["O", "2a", 0.2598, 0.1823, 0.4416], ["O", "2a", 0.2763, 0.2496, 0.8834], ["O", "2a", 0.3728, 0.4755, 0.434], ["O", "2a", 0.405, 0.0359, 0.8041], ["O", "2a", 0.4777, 0.3324, 0.7977], ["O", "2a", 0.5083, 0.2313, 0.377], ["O", "2a", 0.5086, 0.3511, 0.6367], ["O", "2a", 0.5538, 0.3164, 0.0754], ["O", "2a", 0.56, 0.1333, 0.236], ["O", "2a", 0.6383, 0.0869, 0.5834], ["O", "2a", 0.643, 0.4477, 0.2853], ["O", "2a", 0.7635, 0.3666, 0.5727], ["O", "2a", 0.8018, 0.2855, 0.8302], ["O", "2a", 0.8277, 0.054, 0.0224], ["O", "2a", 0.8609, 0.121, 0.2054], ["O", "2a", 0.8747, 0.3844, 0.0461], ["O", "2a", 0.909, 0.4365, 0.2308], ["O", "2a", 0.9352, 0.2474, 0.3994], ["O", "2a", 0.9997, 0.1179, 0.6959]], "relaxed_in": "r²SCAN", "starting_structure": "a calculated one from the Materials Project"}, "values": {"r²SCAN_gap_without_the_coupling_eV": 3.75, "r²SCAN_gap_with_the_coupling_eV": 3.76, "valence_top_at": "near k = (0.21, 0, −0.5)", "conduction_bottom_at": "Γ", "valence_spin_splitting_meV": 1, "conduction_spin_splitting_meV": 0, "conduction_spin_splitting_coefficient_α_eV_Å": "under 0.05"}, "ground_state": {"method": "r²SCAN", "program": "dft", "energy_above_hull_meV_per_atom": 0, "magnetic_order": "none"}, "notes_on_the_results": {"notes": ["Without the coupling, neither edge is a threefold level that lies clear of the other bands, so no split-off energy is given.", "Spins at the valence edge: the band's two branches lie 1.1 meV apart. The edge lies 0.189 Å⁻¹ from the zone-boundary point k = (0, 0, 0.5), where time reversal makes them meet, and 34 meV higher than the band there. That is more than the splitting, so the edge has been moved by something else, and no linear coefficient describes it.", "Spins at the conduction edge: the band's two branches lie within 1 meV of each other. Near Γ they have no splitting that is linear in k, or one with a coefficient under 0.05 eV Å. The fit gives about 0.005, which is too small to be resolved here."]}, "run_times": {"this_property": ["r²SCAN+SOC single point with band energies (68 atoms, 12 k-points, with a search for the band edges over many further k-points): 11 min on 16 vCPUs (AMD EPYC)."]}}